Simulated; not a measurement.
{"formula": "La4Pt2Bi", "space_group": "Cmcm", "property": "surface energy and work function", "of": {"face": "(0 0 1)", "terminations": ["La, with Pt at 0.78 Å beneath it as cut", "LaBi, with La at 2.00 Å beneath it as cut"]}, "method": {"name": "r²SCAN on a slab", "program": "dft", "known_error": "In our r²SCAN tests, work functions were 0.2 eV too low on average and up to 0.7 (37 faces of 16 crystals), and five elements' mean surface energies within 21% of measurement; compounds' are untested."}, "notes": ["The slab was started in the crystal's magnetic order, and no other was tried at the face.", "The surface stress is rough: in our test on one face of a metal, it went from 0.8 to 1.9 N/m with the mesh and the thickness.", "The cut breaks 9.7 La–Bi (3.43 to 3.98 Å), 3.2 La–La (4.01 Å) and 3.2 La–Pt (2.95 Å) bonds per nm², for the two new faces together.", "The slab's two sides differ, so its energy and stress are their means, and any pair of numbers is in the order of the terminations.", "The slab is bare and stoichiometric. A learned potential (PET-OMat) chose its cut and starting positions, from which r²SCAN relaxed it, with its middle held. A reconstruction may have been missed, and no other thickness was tried.", "The values leave out spin–orbit coupling."], "caution": "The crystal's structure or ground state is in some doubt; see the notes after the results.", "values": {"mean_surface_energy_J_per_m2": 0.74, "work_function_eV": [2.6, 2.86], "mean_tensile_surface_stress_averaged_over_directions_N_per_m": 0.2, "outer_atoms_move_out_from_slab_middle_A": [{"La": -0.07}, {"La": -0.12, "Bi": -0.17}]}, "structure": {"cell": {"a": 4.385, "b": 14.11, "c": 14.582}, "sites": [["La", "4a", 0, 0, 0], ["La", "4c", 0, 0.4381, 0.25], ["La", "8f", 0, 0.2651, 0.6127], ["Pt", "8f", 0, 0.3693, 0.0592], ["Bi", "4c", 0, 0.1127, 0.25]], "relaxed_in": "r²SCAN", "starting_structure": "a calculated one from the Alexandria database", "slab": {"atoms": 14, "thickness_A": 14.6, "surface_cell": {"a": 4.39, "b": 7.39, "gamma": 72.7}}}, "ground_state": {"method": "r²SCAN", "program": "dft", "energy_above_hull_meV_per_atom": 33, "magnetic_order": "none"}, "notes_on_the_results": {"notes": ["Another cut of this face gives 0.76 J/m².", "The remaining notes are on the crystal's structure and ground state.", "No moments are counted, by the atomic spheres and the net moment, but the run that gives the ground state's energy is spin-polarised, which the real crystal may not be. Its spin density's absolute value adds up to 0.08 μB per atom. Other results here may be for a state without spin."]}, "run_times": {"this_property": ["The learned potential PET-OMat, first guess at the structure, which DFT may not use (14 atoms): 12 s on 4 vCPUs (AMD EPYC).", "The learned potential PET-OMat, screening and relaxations of candidate slabs, 3 runs (at most 96 atoms): from 45 s (1 face) to 3.0 min (13 faces) on 16 vCPUs (Intel Xeon), summing to 4.6 min.", "r²SCAN relaxation in a fixed cell, 5 runs (spin-polarised, cell with vacuum): from 3.2 min (14 atoms, 45 k-points, 5 steps) to 12 min (28 atoms, 27 k-points, 7 steps) on 16 vCPUs (Intel Xeon), summing to 32 min.", "r²SCAN single point, 7 runs (spin-polarised): from 2.6 min (14 atoms, 104 k-points, cell with vacuum) to 7.2 min (28 atoms, 52 k-points, cell with vacuum) on 16 vCPUs, summing to 38 min.", "r²SCAN single point, 2 runs (spin-polarised): 3.5 min (14 atoms, 520 k-points) and 7.6 min (28 atoms, 260 k-points) on 16 vCPUs (AMD EPYC).", "Together these used 23 vCPU-hours.", "These runs were for 5 cuts of its faces together."]}}